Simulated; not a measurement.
{"formula": "CdZnS2", "space_group": "I-42d", "property": "effective masses", "method": {"name": "r²SCAN without spin–orbit coupling or phonons, as the bare bands' conductivity masses, averaged over each edge's carriers at 300 K", "program": "The DFT code and BoltzTraP2 26.3.1", "known_error": "In our tests against HSE06 with spin–orbit coupling, r²SCAN's mean masses were 8% off for the electrons of 12 semiconductors and 13% off for the holes of nine, which were mostly too light."}, "notes": ["A carrier's mass is the harmonic mean over directions.", "The distance to the next band is the least at one k-point, among the states within 0.1 eV of the edge.", "The remaining notes are on the crystal's structure and ground state.", "The gap in r²SCAN is typically 20 to 30% too narrow, by our tests."], "values": {"electron_mass_mₑ": 0.18, "electron_masses_by_direction_mₑ": {"in the ab plane": 0.18, "along c": 0.19}, "electron_density_of_states_mass_mₑ": 0.18, "effective_density_of_conduction_states_at_300_K_per_cm3": 1.9e+18, "conduction_bottom_at": "Γ", "distance_to_the_next_conduction_band_eV": 1.67, "hole_mass_mₑ": 0.84, "hole_masses_by_direction_mₑ": {"in the ab plane": 0.84, "along c": 0.84}, "hole_density_of_states_mass_mₑ": 1.6, "effective_density_of_valence_states_at_300_K_per_cm3": 5e+19, "valence_top_at": "Γ", "distance_to_the_next_valence_band_eV": 0.0}, "structure": {"cell": {"a": 5.661, "c": 11.117}, "sites": [["Cd", "4a", 0, 0, 0], ["Zn", "4b", 0, 0, 0.5], ["S", "8d", 0.2803, 0.25, 0.125]], "relaxed_in": "r²SCAN", "starting_structure": "a calculated one from the Alexandria database"}, "ground_state": {"method": "r²SCAN", "program": "dft", "energy_above_hull_meV_per_atom": 8, "magnetic_order": "none"}, "run_times": {"this_property": ["r²SCAN single point with band energies, 2 runs (8 atoms, 75 k-points): 13 s (bands at 38 k-points) and 31 s (bands at 156 k-points) on 4 vCPUs (AMD EPYC).", "r²SCAN single point with band energies, 4 runs (8 atoms, 75 k-points): from 12 s (bands at 255 k-points) to 15 s (bands at 320 k-points) on 16 vCPUs (AMD EPYC), summing to 53 s.", "BoltzTraP2, band interpolation and Boltzmann transport (8 atoms, 4 bands, 643 irreducible k-points): 16 s on 4 vCPUs (Intel Xeon).", "Together these used 18 vCPU-minutes."]}}